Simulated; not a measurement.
{"formula": "NiPd2Cu", "space_group": "R-3m", "property": "magnetocrystalline anisotropy and orbital moments", "method": {"name": "r²SCAN with spin–orbit coupling, in the projected form, by second variation, summed by tetrahedra", "program": "dft", "known_error": "On 20 ferromagnetic metals in our tests, given their measured structures and orders, it had the measured easy direction for 16 and the anisotropy constant within a factor of two for 10, but another order can reverse its sign. r²SCAN has no unique form for spins that can tilt. On 60 random magnets with small cells, in the DFT code but with smearing, older PAW data and coarser k-meshes, the spin–orbit part in its multicollinear form, which we trust less, differed from the projected form's by a median of 21%, and had the other sign for 6. In the projected form, second variation came within 10% of self-consistent runs for 56 of the 58 of those that had both."}, "notes": ["The anisotropy field is 2K/M, the magnetic hardness is √(K/μ₀M²), and the bound on the energy product is for a coercivity as large as that field.", "The anisotropy is for 0 K, and includes the dipolar energy. We haven't tested the orbital moments against measurements.", "The remaining notes are on the crystal's structure and ground state.", "r²SCAN can give a metal moments that are too large, or that the real one lacks, and can choose the wrong order."], "values": {"anisotropy_constant_MJ_per_m3": 0.14, "anisotropy_energy_meV_per_magnetic_atom": 0.047, "easy_axis": "c", "direction_is_clear_of_the_k_point_error": true, "anisotropy_field_T": 1.3, "magnetic_hardness_parameter": 1.49, "bound_on_the_energy_product_kJ_per_m3": 16, "spin_magnetisation_T": 0.28, "orbital_moments_μB": {"spins along c": {"Ni": 0.067, "Pd": 0.011, "Cu": 0.004}, "spins along a": {"Ni": 0.067, "Pd": 0.018, "Cu": 0.0}}}, "structure": {"cell": {"a": 2.703, "c": 25.176}, "sites": [["Ni", "3a", 0, 0, 0], ["Pd", "6c", 0, 0, 0.251], ["Cu", "3b", 0, 0, 0.5]], "relaxed_in": "r²SCAN", "starting_structure": "a calculated one from the Alexandria database"}, "ground_state": {"method": "r²SCAN", "program": "dft", "energy_above_hull_meV_per_atom": 59, "magnetic_order": "ferromagnetic"}, "notes_on_the_results": {"notes": ["Spin–orbit coupling is added to the collinear state by second variation. In r²SCAN the spin moments within atomic spheres are Ni 1.08, Pd 0.14 μB.", "The easy axis is c. Spins at right angles to it, along a, cost 0.047 meV per magnetic atom more, so K = 0.142 MJ/m³, to within about 0.033 from the k-points and how they are summed.", "In meV per magnetic atom, the energy along a less that along c is made of +0.083 from spin–orbit coupling in second variation with smearing, −0.022 from removing the smearing and −0.014 from the dipolar fields between the atoms (without a sample's shape). Half the change in each element's spin–orbit energy is Ni −0.023, Pd +0.104, Cu +0.008. That splits what two elements cause together equally between them, and would add up to the first part if second order were exact.", "Orbital moments are means over a site's atoms, projected on orthogonalised (Löwdin) atomic orbitals, in second variation, and positive where parallel to the atom's spin.", "The dipolar part is summed over the spin density of the run without spin–orbit coupling. It leaves out each atom's field on itself, taking an atom to be all the points that lie nearest to it.", "In its projected form, r²SCAN sees the spin density only along the direction that is being tested, so a tilt of the spins away from that direction has no exchange field.", "The finest k-mesh has 6,272 points. The directions' energies are summed on it by tetrahedra, which have no smearing but converge more slowly with the k-mesh. The density, the spin and orbital moments and the elements' shares have a Gaussian smearing of 0.1 eV. The PAW data and the cutoff, of 528 eV, are the defaults of the DFT code.", "The remaining notes are on the crystal's structure and ground state.", "Another structure of this formula, one built by analogy with a form of MnPd₂Cu, in space group Fm-3m, lies 14 meV per atom below the crystal."]}, "run_times": {"this_property": ["r²SCAN single point (4 atoms, 784 k-points, spin-polarised): 19 s on 4 vCPUs (Intel Xeon).", "NumPy and SciPy, dipolar sum over the spin density: 2 s on 4 vCPUs (Intel Xeon).", "r²SCAN single point with force-theorem magnetic anisotropy, continued from the converged state (4 atoms, 784 k-points, 6,272-point k-mesh for the non-self-consistent bands, spin-polarised): 1.8 min on 4 vCPUs (Intel Xeon).", "Together these used 8.6 vCPU-minutes."]}}